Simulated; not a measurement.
{"formula": "CaAuScSe3", "space_group": "P2_1/m", "property": "Seebeck coefficient against doping and temperature", "of": {"carriers": "electrons"}, "method": {"name": "Boltzmann equation at a constant relaxation time, on HSE06's bands with spin–orbit coupling, as our own script fitted them to its levels and r²SCAN's", "program": "The DFT code and BoltzTraP2 26.3.1", "known_error": "In our tests on five undoped semimetals at 300 K, it had the wrong sign in two, and missed the measured coefficients by 8 to 79 μV/K, while it gave another, Fe₂VAl, a false gap of about 1 eV. In later tests with the DFT code on ScAs and WSi₂, whose bands overlap by over 1 eV, it had the right signs, and missed their small coefficients by up to 7 μV/K. In our tests on 16 doped crystals with gaps under 1 eV in r²SCAN, it missed 66 measured coefficients by 20 μV/K in the median, and nine in ten by under 70. Our checks add no k-points between the lines that a note describes, so a value can occasionally be off by several times what they show, above all where many bands cross near an edge, as in a supercell."}, "notes": ["The undoped values hang on the gap, and the coefficient above all on the assumption that electrons and holes have the same relaxation time.", "Each mass is that of one parabolic band with as many electrons and the same conductivity or Seebeck coefficient. Those are of the electrons alone, and count the undoped crystal's own among them.", "The values without an axis are for grains of all orientations side by side. In so low a symmetry the axes are the conductivity's principal ones, which are found anew at each doping and temperature.", "While one sign of carrier conducts, the coefficient depends on how the relaxation time changes with energy, and not on its length. The second set of values has scattering in proportion to the density of states, which in doped crystals missed measurements by more, nearly always falling short, and sometimes had the wrong sign.", "The highest power factor is sought among the dopings of 10¹⁷ to 10²¹ per cm³ that give the coefficient the carriers' own sign, and leave the Fermi level within 0.5 eV of the gap.", "Doping only moves the Fermi level in the static crystal's bands, which is crude at 10²¹ per cm³. Phonon drag and polarons are left out, and whether the crystal can be so doped or so heated isn't calculated."], "caution": "Some of these results are doubtful; see the notes after them.", "structure": {"cell": {"a": 7.715, "b": 3.94, "c": 9.341, "beta": 105.38}, "sites": [["Ca", "2e", 0.2281, 0.25, 0.2703], ["Au", "2e", 0.1217, 0.25, 0.5788], ["Sc", "2e", 0.681, 0.25, 0.1708], ["Se", "2e", 0.0761, 0.25, 0.8459], ["Se", "2e", 0.5756, 0.25, 0.8668], ["Se", "2e", 0.6777, 0.25, 0.4679]], "relaxed_in": "r²SCAN", "starting_structure": "a calculated one from the Open Quantum Materials Database"}, "values": {"net_doping_per_cm3": [1e+18, 1e+19, 1e+20, 1e+21], "seebeck_coefficient_microvolt_per_K": {"300 K": [-316, -169, -59, null], "600 K": [-39, -189, -112, null], "900 K": [-8, -72, -146, null]}, "seebeck_coefficient_with_scattering_by_density_of_states_microvolt_per_K": {"300 K": [-276, -112, -1, null], "600 K": [-110, -150, -42, null], "900 K": [-54, -84, -78, null]}, "seebeck_coefficient_by_axis_microvolt_per_K": {"best conducting": {"300 K": [-301, -162, -45, null], "600 K": [34, -148, -133, null], "900 K": [70, 5, -171, null]}, "second": {"300 K": [-346, -183, -75, null], "600 K": [-169, -245, -93, null], "900 K": [-134, -180, -121, null]}, "third": {"300 K": [-307, -153, -39, null], "600 K": [-144, -201, -82, null], "900 K": [-121, -148, -116, null]}}, "conductivity_over_relaxation_time_1e18_per_ohm_m_s": {"300 K": [0.12, 1.1, 7.1, null], "600 K": [0.64, 1.0, 6.5, null], "900 K": [1.9, 2.0, 6.1, null]}, "conductivity_over_relaxation_time_by_axis_1e18_per_ohm_m_s": {"best conducting": {"300 K": [0.21, 1.8, 10, null], "600 K": [1.2, 1.7, 9.4, null], "900 K": [3.5, 3.5, 9.1, null]}, "second": {"300 K": [0.12, 1.1, 10, null], "600 K": [0.61, 1.2, 9.1, null], "900 K": [2.0, 2.3, 8.2, null]}, "third": {"300 K": [0.026, 0.21, 1.1, null], "600 K": [0.099, 0.19, 0.99, null], "900 K": [0.24, 0.28, 0.86, null]}}, "undoped_seebeck_coefficient_microvolt_per_K": {"300 K": -23, "600 K": -5, "900 K": 0}, "undoped_seebeck_coefficient_with_scattering_by_density_of_states_microvolt_per_K": {"300 K": -186, "600 K": -93, "900 K": -50}, "undoped_seebeck_coefficient_by_axis_microvolt_per_K": {"best conducting": {"300 K": 53, "600 K": 68, "900 K": 77}, "second": {"300 K": -193, "600 K": -141, "900 K": -127}, "third": {"300 K": -126, "600 K": -124, "900 K": -117}}, "undoped_conductivity_over_relaxation_time_1e18_per_ohm_m_s": {"300 K": 0.041, "600 K": 0.63, "900 K": 1.9}, "undoped_conductivity_over_relaxation_time_by_axis_1e18_per_ohm_m_s": {"best conducting": {"300 K": 0.083, "600 K": 1.2, "900 K": 3.6}, "second": {"300 K": 0.033, "600 K": 0.58, "900 K": 1.9}, "third": {"300 K": 0.008, "600 K": 0.094, "900 K": 0.23}}, "undoped_carriers_of_each_sign_per_cm3": {"300 K": 2.1e+17, "600 K": 3.9e+18, "900 K": 1.4e+19}, "fermi_level_above_the_conduction_band_bottom_eV": {"300 K": [-0.04, 0.04, 0.18, null], "600 K": [-0.06, -0.01, 0.16, null], "900 K": [-0.06, -0.04, 0.13, null]}, "conductivity_mass_in_electron_masses": {"300 K": [0.26, 0.27, 0.4, null], "600 K": [0.32, 0.33, 0.43, null], "900 K": [0.4, 0.41, 0.48, null]}, "seebeck_mass_in_electron_masses": {"300 K": [0.33, 0.34, 0.43, null], "600 K": [0.38, 0.38, 0.45, null], "900 K": [0.42, 0.43, 0.46, null]}, "highest_power_factor_over_relaxation_time_1e10_W_per_m_K2_s": {"300 K": 3.1, "600 K": 8.2, "900 K": 14}, "doping_at_that_power_factor_per_cm3": {"300 K": 2e+19, "600 K": 8e+19, "900 K": 2e+20}, "seebeck_coefficient_at_that_power_factor_microvolt_per_K": {"300 K": -134, "600 K": -125, "900 K": -123}, "gap_of_these_bands_eV": 0.18}, "ground_state": {"method": "r²SCAN", "program": "dft", "energy_above_hull_meV_per_atom": 84, "magnetic_order": "none"}, "notes_on_the_results": {"notes": ["The bands are r²SCAN's, corrected by a fit to HSE06's own levels at 50 k-points. Near the edges the fit misses a point that is left out of it by about 15 meV, on average.", "The bands have a gap of 0.18 eV, against a gap of 0.02 eV in r²SCAN with spin–orbit coupling.", "Within 0.3 eV of their bottom, the conduction bands have minima at Γ (one valley).", "The sums count the calculated bands' states within 1.2 eV of the band edges, with BoltzTraP2's limit on the Fermi function's argument (fd._FD_XMAX) set to 60. For the second set, our script finds the mean squared velocity at each energy in bins of 0.005 meV, on up to eight randomly shifted k-meshes.", "BoltzTraP2 interpolated the bands from 951 k-points that symmetry leaves distinct, and misses further points near the edges by about 1 meV. The crystal's lattice planes lie up to 9.0 Å apart, so each k-point near a band edge was put on a line of 16 across the zone, at right angles to those planes. As a check, the sums were repeated with lines of half as many, and with a Fourier series that is smoother from one line to the next, and on a coarser mesh of the interpolated bands, each time with other random shifts. That changes the given tables of Seebeck coefficients and conductivities by 1% or less, with a coefficient's size taken as at least 86 μV/K and at most 500.", "If the real crystal has a gap, even HSE06 may leave it too narrow or closed, since the structure was relaxed without one, which can move the bonds that set it.", "The undoped crystal's own electrons and holes change the coefficient by 10 μV/K or more up to 10¹⁸ per cm³ at 300 K, up to 10¹⁹ at 600 K and up to 10²⁰ at 900 K, and the second set's often at heavier doping and lower temperature too. Those values hang on the gap, and on giving electrons and holes the same relaxation time.", "A null Seebeck coefficient at one doping is where the Fermi level would lie over 0.5 eV beyond the gap, which wasn't calculated.", "The remaining notes are on the crystal's structure and ground state.", "The ground state's bands, in r²SCAN, touch or overlap only slightly, and that functional can close a real gap."]}, "run_times": {"this_property": ["r²SCAN+SOC single point with band energies, 8 runs (12 atoms, 192 k-points): from 30 s (bands at 8 k-points) to 3.8 min (bands at 87 k-points) on 16 vCPUs, summing to 14 min.", "Gaussian-process model of a hybrid's correction to the bands, 4 runs: 1 to 2 s each on 4 vCPUs (Intel Xeon), summing to 5 s.", "HSE06+SOC single point with band energies, 4 runs (12 atoms, 18 k-points, light settings): from 76 s (bands at 12 k-points) to 5.4 min (bands at 9 k-points) on 32 vCPUs (Intel Xeon), summing to 11 min.", "r²SCAN+SOC single point with band energies, 7 runs (12 atoms, 192 k-points, bands at 84 k-points): 66 s to 2.6 min each on 16 vCPUs (Intel Xeon), summing to 13 min.", "BoltzTraP2, band interpolation and Boltzmann transport, 4 runs (12 atoms, 6 bands): from 15 s to 31 s (both of those: 951 irreducible k-points) on 4 vCPUs (Intel Xeon), summing to 95 s.", "BoltzTraP2, band interpolation and search for valleys (12 atoms, 6 bands, 369 irreducible k-points): 8 s on 4 vCPUs (Intel Xeon).", "Together these used 13 vCPU-hours."]}}